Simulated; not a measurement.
{"formula": "HfTi3Al3", "space_group": "P6_3/m", "property": "relaxed structure and formation energy", "method": {"name": "r²SCAN", "program": "dft", "known_error": "On alloys and other crystals with few anions or none in our tests, it missed measured formation enthalpies by 0.05 eV per atom and volumes by 1.5% on average. Its competing phases and elements may have used any of our builds. Put on one zero, their energies agreed within 0.13 meV per atom in nine of ten, but about one magnetic run in fifty ended in another state."}, "notes": ["A learned potential took the relaxation's first steps, and DFT finished it. No distortion of lower symmetry was looked for, except any that an order of spins or orbitals brings, so the crystal may be unstable against one.", "The values with spin–orbit coupling rest on a further run, with no atom moved. All the others leave it out.", "The hull is built from a list of measured and predicted phases of these elements, in the same method. Most of those were relaxed by a learned potential and then loosely by DFT, which in a few left the potential's cell as it was.", "In our tests the cohesive energies of 22 transition metals missed by 0.4 eV per atom on average, and a compound carries its elements' errors in proportion.", "The states at the Fermi level are averaged over about 0.1 eV.", "The formation energy is relative to hcp Hf, ω-Ti (lower in r²SCAN than its usual form) and fcc Al.", "Our list of phases has no other structure of this formula, so none was compared."], "values": {"formation_energy_eV_per_atom": -0.365, "energy_above_hull_meV_per_atom": 64, "cohesive_energy_eV_per_atom": 4.82, "band_gap_eV": 0.0, "states_at_fermi_level_per_eV_per_atom": 0.48, "unenhanced_sommerfeld_coefficient_mJ_per_K2_per_mol_of_atoms": 1.13, "density_g_per_cm3": 5.64, "volume_Å3_per_atom": 16.96, "magnetic_order": "none", "formation_energy_with_spin_orbit_eV_per_atom": -0.365, "band_gap_with_spin_orbit_eV": 0.0, "states_at_fermi_level_with_spin_orbit_per_eV_per_atom": 0.48, "dimensions_of_bonding": 3, "is_polar": false, "nearest_neighbours_Å": {"Ti–Al": 2.69, "Hf–Al": 2.84}, "neighbours": {"Hf": "9 Al (3 at 2.84 and 6 at 2.90 Å) and 3 Ti at 3.06 Å [anticuboctahedron]", "Ti": "5 Al at 2.69 to 3.08 Å, 6 Ti (4 at 2.85 and 2 at 2.99 Å) and 1 Hf at 3.06 Å [anticuboctahedron]", "Al": "5 Ti at 2.69 to 3.08 Å, 4 Al (2 at 2.78 and 2 at 3.14 Å) and 3 Hf (1 at 2.84 and 2 at 2.90 Å) [anticuboctahedron]"}, "lowest_mixture_of_other_formulas": [{"formula": "Hf2Ti2Al3", "space_group": "P6/mmm", "share_of_atoms": 0.5, "formation_energy_eV_per_atom": -0.457, "structure_is_by_analogy": true}, {"formula": "TiAl", "space_group": "P4/mmm", "share_of_atoms": 0.357, "formation_energy_eV_per_atom": -0.444, "structure_is_from": "the Materials Project"}, {"formula": "Ti3Al", "space_group": "P6_3/mmc", "share_of_atoms": 0.143, "formation_energy_eV_per_atom": -0.296, "structure_is_from": "the Materials Project"}], "energy_above_that_mixture_meV_per_atom": 64}, "structure": {"cell": {"a": 7.771, "c": 4.54}, "sites": [["Hf", "2c", "1/3", "2/3", 0.25], ["Ti", "6h", 0.0126, 0.2279, 0.25], ["Al", "6h", 0.4625, 0.3829, 0.25]], "relaxed_in": "r²SCAN", "before_relaxation": {"source": "a calculated one from the Alexandria database", "space_group": "P6_3/m", "cell": {"a": 7.797, "c": 4.551}, "sites": [["Hf", "2c", "1/3", "2/3", 0.25], ["Ti", "6h", 0.013, 0.2275, 0.25], ["Al", "6h", 0.462, 0.3824, 0.25]]}}, "notes_on_the_results": {"notes": ["No lower state came from starting with parallel or opposed spins."]}, "run_times": {"relaxation_and_ground_state": ["The learned potential PET-MAD, first guess at the structure, which DFT may not use (14 atoms): 13 s on 4 vCPUs (AMD EPYC).", "r²SCAN single point, 3 runs (14 atoms): from 9 s (200 k-points, light settings) to 12 s (45 k-points, spin-polarised) on 4 vCPUs (AMD EPYC), summing to 32 s.", "r²SCAN single point, 10 runs: from 7 s (14 atoms, 200 k-points, spin-polarised, light settings) to 45 s (28 atoms, 144 k-points, spin-polarised, light settings) on 16 vCPUs (AMD EPYC), summing to 3.0 min.", "r²SCAN relaxation (14 atoms, 200 k-points, 6 steps): 9 s on 16 vCPUs (AMD EPYC).", "r²SCAN single point with band energies (14 atoms, 225 k-points, bands at 138 k-points): 14 s on 16 vCPUs (Intel Xeon).", "r²SCAN single point with density of states (14 atoms, 112 k-points, 896-point k-mesh for the density of states): 13 s on 16 vCPUs (AMD EPYC).", "r²SCAN+SOC single point with density of states (14 atoms, 112 k-points, 896-point k-mesh for the density of states): 25 s on 16 vCPUs (AMD EPYC).", "Together these used 67 vCPU-minutes."]}}